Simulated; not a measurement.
{"formula": "La2IrGe3", "space_group": "Pmm2", "property": "Mössbauer parameters", "of": {"nucleus": "193Ir"}, "method": {"name": "r²SCAN", "program": "dft", "known_error": "These runs use's own PAW data, which differ from the ground state's."}, "notes": ["Spin–orbit coupling is left out, which can move the gradients at and beside Ir. In our tests it moved some heavy elements' by next to nothing, and Bi's in Bi₂Se₃ by over half."], "values": {"sites": {"Ir": {"isomer_shift_mm_per_s": 0.55, "quadrupole_splitting_mm_per_s": 5.32, "Vzz_1e21_V_per_m2": 34.2, "asymmetry": 0.26, "Vzz_axis": "along a"}}}, "structure": {"cell": {"a": 4.327, "b": 4.385, "c": 7.332}, "sites": [["La", "1a", 0, 0, 0], ["La", "1b", 0, 0.5, 0.484], ["Ir", "1c", 0.5, 0, 0.3071], ["Ge", "1c", 0.5, 0, 0.6409], ["Ge", "1d", 0.5, 0.5, 0.1618], ["Ge", "1d", 0.5, 0.5, 0.819]], "relaxed_in": "r²SCAN", "starting_structure": "a guess, made by putting other elements into a known structure and scaling its cell"}, "ground_state": {"method": "r²SCAN", "program": "dft", "energy_above_hull_meV_per_atom": 44, "magnetic_order": "none"}, "notes_on_the_results": {"notes": ["The parameters are for atoms at rest. Velocities are for the γ ray of 73 keV. The splitting has the sign of eQVzz, for the ground level's tabulated quadrupole moment Q of +751 mb (Stone, IAEA, INDC(NDS)-0833, 2021).", "By Löwdin's projections in the DFT code, Ir's d orbitals hold 8.13 electrons, and dxy + dx²−y² − (dxz + dyz)/2 − dz² is −0.13, with z along the axis of Vzz. These counts move charge from anions to cations, so they compare only between sites with like neighbours, and to about 0.03 electron. A positive imbalance makes Vzz more positive, but uneven p orbitals, which aren't counted, often outweigh it.", "The isomer shift is against Ir metal, from the density at the nucleus by a straight line that is fitted to the measured shifts of 7 sites. So few sites make the known error itself unsure, and five of them are complex ions, which we calculated in salts of our own choice.", "The remaining notes are on the crystal's structure and ground state.", "The crystal lies 44 meV per atom above another structure of this formula, one built by analogy with a form of La₂RhSi₃, in space group P6/mmm."]}, "run_times": {"this_property": ["r²SCAN single point with electric field gradients (6 atoms, 2,704 k-points): 4.2 min on 4 vCPUs (Intel Xeon).", "r²SCAN single point with electric field gradients on a coarser k-mesh as a check (6 atoms, 1,320 k-points): 49 s on 4 vCPUs (Intel Xeon).", "r²SCAN single point (6 atoms, 640 k-points): 52 s on 4 vCPUs (Intel Xeon).", "Together these used 24 vCPU-minutes."]}}